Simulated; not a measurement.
{"material": "amorphous SiO₂/largely crystalline HfO₂ with an oxide layer of 75% Mg and 25% La", "family": "dipole layers between amorphous silica and largely crystalline hafnia", "design": {"dopant": "La", "codopant": "Mg", "share": 75}, "added_cations_1e14_per_cm2": {"La": 1.81, "Mg": 5.44}, "method": "Learned potentials made this structure. NEP89 quenched the two films, and PET-MAD relaxed them, and then, with every mass set to 25 u, melted the middle of the stack at 5000 K, held it at 3200 K for 4.5 ps, cooled it to 1400 K in 9 ps and then to 100 K, and relaxed it. r²SCAN at 500 eV (PAW, Γ point, dipole correction) then relaxed it for up to 12 steps, towards 0.12 eV/Å. Atoms tagged 0 stayed where the potentials put them, and those tagged 2 moved as one body. The undoped stacks' and crystalline oxides' values were calculated beforehand in the DFT code, with the same PAW files. A threshold shift is the vacuum step of a blank, which is the same stack with a layer of HfO₂, less this stack's.", "check_against_measurements": "This method missed its check: for six elements, differences between mean shifts were 0.32 V off, where 0.25 was allowed and predicting no change gives 0.44. That supports a large change's direction, and not its size. The other quantities are unchecked.", "limits": "There is no silicon channel, gate metal or fixed charge, and the layer was put at the interface by hand. The potentials have no explicit long-range electrostatics. PET-MAD's energies favour large dipoles more than r²SCAN's do, so it probably exaggerates differences between layers. The slab's free faces can set its gap. The melt's height is fixed by an assumed volume for each oxide, which the added thickness mostly repeats.", "note": "This is one small glass. Its step scatters from glass to glass by 0.6 to 1.2 V, depending on the layer, so only the mean of many is a prediction. A state's shares are as the DFT code divides it among the atoms, and another division would give other shares.", "zero_of_the_shifts": "The blank only adds HfO₂ to HfO₂, which should shift nothing, yet its vacuum step lies 0.26 ± 0.05 V from that of the stack with no layer, for an unknown cause. So the zero of these shifts is unsure by about that much, and those from the blank were mostly more negative than the measured ones.", "threshold_shift_of_all_cells_V": {"mean": -0.414, "standard_error": 0.083, "cells": 127, "mean_from_the_stack_with_no_layer": -0.152}, "r2SCAN": {"vacuum_step_hafnia_less_silica_eV": -1.595, "slab_gap_eV": 4.201, "highest_filled_state_shares": {"O": 0.96, "Si": 0.01, "Hf": 0.02, "Mg": 0.0, "La": 0.01}, "lowest_empty_state_shares": {"O": 0.4, "Si": 0.0, "Hf": 0.6, "Mg": 0.0, "La": 0.0}, "threshold_shift_V": 0.102, "largest_force_left_eV_per_angstrom": 0.085, "dopants": {"La": {"effective_coordination_number": 3.87, "oxygen_bond_angstrom": 2.327, "share_of_its_oxygens_on_Si": 0.25, "share_of_its_oxygens_on_Hf": 0.88}, "Mg": {"effective_coordination_number": 4.23, "oxygen_bond_angstrom": 2.025, "share_of_its_oxygens_on_Si": 0.4, "share_of_its_oxygens_on_Hf": 0.65}}, "Si_O_Si_bridges": 42, "oxygens_on_one_Si": 12, "O_O_bonds": 0}, "HSE06_on_that_structure": {"vacuum_step_hafnia_less_silica_eV": -1.712, "slab_gap_eV": 5.267}, "structure_from_the_learned_potentials": {"cell_angstrom": [10.5, 10.5, 29.0], "elements": "O Si Si O O Si Si O O Si O O Si O O O O O Si O O O O O O O O O Si O O Si O O O Si Si O O O Si O O O Si O O Si O O Si Si Si O Si O O O O Si O O Si Si Si O Si Si O O O O Hf Hf O Hf Hf O O O Hf Hf O O O O O O O O O O Hf O O O Hf Hf Hf O O O O O O Hf O Hf O O O O O O O O O Hf Hf Hf O O O Hf O O O Hf O O Hf Hf Hf O O Hf O O Hf O O Hf O Hf O O Mg O Mg O Mg Mg O O La Mg Mg La O O O", "tags": "10001011111010010011000010101010111011110000100001011100011010100010011012111211221212221212222112122111222112121122222121111112121121222211112211111111111111111", "positions_angstrom": [[0.025, 0.023, 10.29], [2.773, 7.508, 6.38], [5.548, 6.995, 7.184], [3.584, 1.217, 8.125], [2.802, 1.198, 10.73], [3.217, 6.475, 8.89], [10.38, 6.396, 10.561], [2.353, 2.411, 13.085], [5.062, 0.1, 10.11], [2.634, 6.282, 11.98], [7.573, 2.567, 9.618], [2.497, 7.604, 7.98], [2.645, 0.927, 12.341], [8.548, 8.969, 6.222], [0.393, 4.509, 6.959], [1.008, 5.954, 11.689], [6.854, 7.806, 7.696], [10.115, 5.268, 9.322], [4.064, 1.317, 9.708], [7.128, 5.826, 13.191], [9.142, 8.653, 8.792], [6.147, 5.694, 6.422], [2.276, 0.732, 5.993], [8.913, 0.657, 7.759], [2.969, 4.002, 15.132], [10.33, 0.14, 5.615], [1.219, 0.182, 12.611], [8.212, 4.478, 7.666], [10.24, 0.073, 11.904], [4.796, 1.503, 5.843], [8.055, 1.906, 14.143], [2.027, 4.667, 6.912], [3.174, 6.572, 10.472], [9.236, 9.529, 12.475], [4.89, 2.642, 10.227], [0.05, 9.358, 9.213], [6.181, 3.495, 9.738], [3.193, 7.433, 12.924], [6.272, 9.029, 11.816], [3.222, 4.83, 12.562], [6.69, 4.342, 7.123], [7.545, 0.778, 5.499], [4.416, 7.71, 6.228], [2.776, 3.269, 6.503], [6.41, 10.373, 10.99], [5.593, 3.934, 8.265], [2.401, 5.958, 5.944], [9.656, 5.201, 7.774], [9.346, 6.672, 7.163], [6.772, 1.16, 12.07], [8.824, 0.057, 6.227], [3.397, 3.602, 13.575], [9.921, 7.863, 15.665], [0.456, 7.881, 10.06], [1.202, 10.078, 6.32], [2.55, 5.073, 8.4], [4.798, 6.534, 8.544], [9.0, 4.331, 15.186], [6.594, 4.759, 10.681], [6.364, 1.635, 6.256], [8.903, 6.184, 11.31], [6.475, 1.238, 7.838], [8.088, 2.066, 12.559], [3.366, 1.736, 6.61], [7.773, 1.135, 8.821], [0.888, 9.844, 7.91], [7.72, 5.157, 11.833], [8.456, 7.984, 7.488], [6.737, 3.186, 6.011], [8.267, 3.656, 12.227], [7.642, 10.494, 9.944], [1.851, 8.677, 5.727], [6.181, 0.857, 17.97], [4.479, 2.24, 23.075], [9.941, 2.186, 19.052], [4.775, 3.149, 16.039], [0.846, 8.845, 19.328], [2.728, 1.091, 23.5], [1.168, 7.211, 18.277], [6.241, 2.239, 19.449], [2.726, 10.157, 21.972], [6.231, 10.156, 21.97], [4.817, 9.73, 17.644], [4.479, 3.493, 21.494], [8.012, 4.869, 18.121], [6.231, 8.783, 23.44], [9.729, 8.782, 23.452], [7.99, 8.745, 21.489], [9.631, 10.017, 19.734], [2.727, 6.344, 23.501], [6.221, 9.975, 19.846], [4.479, 0.768, 21.685], [9.726, 4.902, 21.976], [7.978, 6.021, 21.681], [6.23, 1.091, 23.498], [4.318, 1.914, 17.709], [8.13, 3.226, 19.294], [4.478, 7.49, 23.072], [4.323, 3.327, 19.395], [0.971, 8.744, 21.489], [7.981, 3.495, 21.492], [2.584, 2.094, 19.468], [9.512, 7.5, 19.485], [6.055, 9.37, 14.399], [0.978, 0.772, 21.683], [2.725, 4.904, 21.979], [4.477, 6.018, 21.686], [9.724, 0.53, 17.456], [5.968, 4.745, 19.801], [6.23, 3.532, 23.447], [9.124, 6.777, 16.683], [7.981, 0.771, 21.68], [10.273, 1.735, 16.038], [9.794, 4.614, 19.916], [0.978, 3.493, 21.496], [2.724, 8.784, 23.44], [6.228, 6.343, 23.499], [7.981, 2.238, 23.074], [6.228, 4.904, 21.976], [7.755, 5.885, 15.135], [4.48, 8.743, 21.489], [6.003, 1.499, 15.931], [2.826, 9.521, 19.742], [5.982, 5.766, 17.983], [0.879, 4.58, 17.734], [8.772, 7.609, 14.484], [7.633, 9.826, 17.623], [7.98, 7.49, 23.072], [4.813, 2.868, 13.915], [9.724, 3.53, 23.45], [7.958, 8.781, 19.383], [9.915, 5.92, 18.31], [0.975, 7.491, 23.073], [2.751, 4.62, 19.9], [9.725, 6.339, 23.501], [9.729, 10.152, 21.974], [9.728, 1.087, 23.501], [0.976, 6.019, 21.685], [4.657, 8.546, 19.29], [6.395, 4.297, 16.023], [1.085, 10.388, 18.028], [1.067, 3.382, 19.402], [2.728, 3.533, 23.451], [0.978, 2.237, 23.078], [6.393, 6.902, 16.299], [9.602, 1.598, 12.116], [7.785, 2.797, 15.842], [7.964, 1.929, 17.619], [2.912, 0.536, 18.326], [4.367, 4.463, 17.626], [4.593, 8.797, 13.02], [5.702, 0.861, 13.999], [0.884, 7.233, 15.448], [3.923, 0.208, 13.003], [0.017, 2.933, 14.294], [7.686, 8.732, 13.253], [6.219, 8.853, 16.251], [2.463, 6.126, 16.678], [9.852, 9.34, 16.3], [6.489, 7.43, 19.14], [4.193, 6.993, 18.164]]}, "structure_after_r2SCAN": {"cell_angstrom": [10.5, 10.5, 29.0], "elements": "O Si Si O O Si Si O O Si O O Si O O O O O Si O O O O O O O O O Si O O Si O O O Si Si O O O Si O O O Si O O Si O O Si Si Si O Si O O O O Si O O Si Si Si O Si Si O O O O Hf Hf O Hf Hf O O O Hf Hf O O O O O O O O O O Hf O O O Hf Hf Hf O O O O O O Hf O Hf O O O O O O O O O Hf Hf Hf O O O Hf O O O Hf O O Hf Hf Hf O O Hf O O Hf O O Hf O Hf O O Mg O Mg O Mg Mg O O La Mg Mg La O O O", "tags": "10001011111010010011000010101010111011110000100001011100011010100010011012111211221212221212222112122111222112121122222121111112121121222211112211111111111111111", "positions_angstrom": [[-0.057, 0.055, 10.249], [2.773, 7.508, 6.38], [5.548, 6.995, 7.184], [3.584, 1.217, 8.125], [2.707, 1.193, 10.656], [3.217, 6.475, 8.89], [10.325, 6.406, 10.552], [2.143, 2.42, 12.927], [4.98, 0.074, 10.052], [2.558, 6.312, 11.942], [7.558, 2.556, 9.629], [2.497, 7.604, 7.98], [2.494, 0.924, 12.255], [8.548, 8.969, 6.222], [0.393, 4.509, 6.959], [0.939, 5.984, 11.689], [6.854, 7.806, 7.696], [10.115, 5.268, 9.322], [4.012, 1.317, 9.697], [6.94, 5.818, 13.084], [9.142, 8.653, 8.792], [6.147, 5.694, 6.422], [2.276, 0.732, 5.993], [8.913, 0.657, 7.759], [2.675, 4.012, 14.947], [10.33, 0.14, 5.615], [1.104, 0.136, 12.546], [8.212, 4.478, 7.666], [10.121, 0.077, 11.857], [4.796, 1.503, 5.843], [7.815, 1.885, 14.07], [2.027, 4.667, 6.912], [3.12, 6.647, 10.458], [9.098, 9.544, 12.402], [4.855, 2.627, 10.222], [0.05, 9.358, 9.213], [6.151, 3.47, 9.725], [3.109, 7.423, 12.932], [6.156, 8.996, 11.716], [3.143, 4.832, 12.408], [6.69, 4.342, 7.123], [7.545, 0.778, 5.499], [4.416, 7.71, 6.228], [2.776, 3.269, 6.503], [6.33, 10.344, 10.909], [5.593, 3.934, 8.265], [2.401, 5.958, 5.944], [9.656, 5.201, 7.774], [9.346, 6.672, 7.163], [6.657, 1.145, 11.97], [8.824, 0.057, 6.227], [3.182, 3.601, 13.414], [9.641, 7.91, 15.49], [0.433, 7.895, 10.074], [1.202, 10.078, 6.32], [2.55, 5.073, 8.4], [4.798, 6.534, 8.544], [8.73, 4.361, 15.106], [6.544, 4.763, 10.618], [6.364, 1.635, 6.256], [8.842, 6.166, 11.285], [6.475, 1.238, 7.838], [7.954, 2.057, 12.495], [3.366, 1.736, 6.61], [7.773, 1.135, 8.821], [0.888, 9.844, 7.91], [7.635, 5.16, 11.782], [8.456, 7.984, 7.488], [6.737, 3.186, 6.011], [8.172, 3.657, 12.206], [7.588, 10.465, 9.899], [1.851, 8.677, 5.727], [5.81, 0.912, 17.818], [4.075, 2.289, 22.891], [9.552, 2.23, 18.934], [4.479, 3.189, 15.876], [0.457, 8.888, 19.156], [2.324, 1.14, 23.315], [0.805, 7.247, 18.133], [5.851, 2.31, 19.273], [2.321, 10.206, 21.788], [5.827, 10.205, 21.786], [4.456, 9.777, 17.467], [4.074, 3.542, 21.309], [7.645, 4.935, 17.943], [5.826, 8.832, 23.256], [9.324, 8.831, 23.267], [7.585, 8.794, 21.304], [9.234, 10.072, 19.549], [2.322, 6.393, 23.316], [5.828, 10.036, 19.666], [4.074, 0.817, 21.5], [9.322, 4.951, 21.792], [7.574, 6.07, 21.496], [5.825, 1.14, 23.314], [3.952, 1.959, 17.535], [7.746, 3.293, 19.124], [4.074, 7.539, 22.888], [3.93, 3.386, 19.209], [0.566, 8.793, 21.304], [7.576, 3.544, 21.307], [2.201, 2.137, 19.271], [9.126, 7.56, 19.297], [5.897, 9.432, 14.277], [0.573, 0.82, 21.499], [2.321, 4.953, 21.794], [4.073, 6.067, 21.501], [9.348, 0.559, 17.313], [5.594, 4.801, 19.631], [5.826, 3.581, 23.262], [8.855, 6.814, 16.507], [7.576, 0.82, 21.496], [10.006, 1.8, 15.974], [9.409, 4.665, 19.737], [0.573, 3.542, 21.312], [2.32, 8.832, 23.256], [5.824, 6.392, 23.315], [7.576, 2.287, 22.89], [5.824, 4.954, 21.791], [7.485, 5.91, 15.034], [4.075, 8.792, 21.304], [5.692, 1.548, 15.796], [2.439, 9.573, 19.559], [5.623, 5.837, 17.832], [0.514, 4.615, 17.558], [8.53, 7.596, 14.309], [7.269, 9.871, 17.462], [7.576, 7.539, 22.887], [4.588, 2.883, 13.776], [9.32, 3.579, 23.266], [7.57, 8.826, 19.218], [9.571, 5.971, 18.154], [0.571, 7.54, 22.889], [2.36, 4.67, 19.709], [9.321, 6.388, 23.317], [9.324, 10.201, 21.79], [9.324, 1.136, 23.317], [0.572, 6.068, 21.501], [4.27, 8.61, 19.105], [6.084, 4.342, 15.836], [0.702, 10.42, 17.866], [0.678, 3.408, 19.224], [2.324, 3.582, 23.267], [0.573, 2.286, 22.894], [6.121, 6.96, 16.178], [9.482, 1.596, 12.094], [7.487, 2.853, 15.706], [7.61, 1.972, 17.481], [2.528, 0.582, 18.118], [4.038, 4.512, 17.442], [4.474, 8.822, 12.928], [5.533, 0.901, 13.882], [0.613, 7.314, 15.27], [3.773, 0.229, 12.93], [-0.18, 3.031, 14.258], [7.521, 8.79, 13.155], [5.954, 8.907, 16.113], [2.124, 6.165, 16.538], [9.49, 9.386, 16.118], [6.094, 7.489, 18.999], [3.834, 7.055, 17.97]]}, "run_times": ["melt and quench of 2 cells with the learned potential PET-MAD, 64 runs (161 atoms): 1,964 to 5,217 s each on 4 vCPUs (AMD EPYC, Intel Xeon).", "r²SCAN relaxation, 127 runs (161 atoms): 102 to 968 s each on 16 vCPUs (AMD EPYC, Intel Xeon).", "HSE06 single point, 4 runs (161 atoms): 380 to 702 s each on 16 vCPUs (AMD EPYC, Intel Xeon)."]}